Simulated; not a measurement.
{"formula": "ScPuO4", "space_group": "R-3m", "property": "relaxed structure and formation energy", "method": {"name": "r²SCAN+U (U = 1 eV on Pu)", "program": "dft", "known_error": "On 18 oxides and halides of Np and Pu in our tests, each left out of the fit of its elements' energies, it missed measured formation enthalpies by 0.04 eV per atom on average, but, partly against estimated enthalpies, it put some halides 0.05 to 0.27 too low."}, "notes": ["A learned potential took the relaxation's first steps, and DFT finished it. No distortion of lower symmetry was looked for, except any that an order of spins or orbitals brings, so the crystal may be unstable against one.", "The values with spin–orbit coupling rest on a further run, with no atom moved and the spins started along c. All the others leave it out.", "The hull is built from a list of measured and predicted phases of these elements, in the same method. Most of those were relaxed by a learned potential and then loosely by DFT, which in a few left the potential's cell as it was.", "The energies of the metals with a U, and of O₂, F₂ and Cl₂, each have a shift that is fitted to measured formation enthalpies.", "The density takes Pu's mass number as 244.", "A label such as O1 counts that element's sites, in the structure's order.", "The formation energy is relative to hcp Sc (ferromagnetic in r²SCAN, unlike the real metal; the moments lower that metal by about 40 meV per Sc atom), Pu's fitted energy and O₂'s fitted energy.", "Our list of phases has no other structure of this formula, so none was compared.", "The moments on plutonium are the spins alone, without the orbital moment, which opposes the spin and is usually as large or larger. The real moments on plutonium, and their order, may be quite different, or they may vanish.", "Plutonium has no stable isotope, so this crystal is radioactive.", "The formation energy isn't corrected for spin–orbit coupling.", "In our tests on NpO₂ and PuO₂, the gap in r²SCAN+U was 0.9 to 1.4 eV too narrow (against the measured gaps in McCleskey et al., J. Appl. Phys. 113, 013515, 2013).", "With spin–orbit coupling a gap in r²SCAN+U is usually too narrow, so it needn't be nearer the real one than the gap without.", "r²SCAN+U can choose the wrong magnetic order, or give one to a crystal that really has none."], "caution": "Some of these results are doubtful; see the notes after them.", "structure": {"cell": {"a": 3.793, "c": 16.827}, "sites": [["Sc", "3a", 0, 0, 0], ["Pu", "3b", 0, 0, 0.5], ["O", "6c", 0, 0, 0.1267], ["O", "6c", 0, 0, 0.3757]], "relaxed_in": "r²SCAN+U (U = 1 eV on Pu)", "before_relaxation": {"source": "a calculated one from the Open Quantum Materials Database", "space_group": "R-3m", "cell": {"a": 3.789, "c": 16.963}, "sites": [["Sc", "3a", 0, 0, 0], ["Pu", "3b", 0, 0, 0.5], ["O", "6c", 0, 0, 0.1257], ["O", "6c", 0, 0, 0.3746]]}}, "values": {"formation_energy_eV_per_atom": -3.394, "energy_above_hull_meV_per_atom": 57, "band_gap_eV": 1.36, "gap_is_direct": false, "least_direct_gap_eV": 1.71, "density_g_per_cm3": 8.39, "volume_Å3_per_atom": 11.65, "magnetic_order": "ferromagnetic", "kind_of_order_is_decided_in_this_method": true, "net_moment_μB_per_formula_unit": 3.0, "band_gap_with_spin_orbit_eV": 1.26, "dimensions_of_bonding": 3, "is_polar": false, "nearest_neighbours_Å": {"Pu–O": 2.09, "Sc–O": 2.13}, "neighbours": {"Sc": "8 O (2 at 2.13 and 6 at 2.30 Å) [ScO₈ cube]", "Pu": "8 O (2 at 2.09 and 6 at 2.29 Å) [PuO₈ cube]", "O1": "1 Sc at 2.13 Å and 3 Pu at 2.29 Å", "O2": "1 Pu at 2.09 Å and 3 Sc at 2.30 Å"}, "shortest_distances_of_other_pairs_Å": {"Sc–Pu": 3.56, "Sc–Sc": 3.79, "Pu–Pu": 3.79}, "lowest_mixture_of_other_formulas": [{"formula": "PuO2", "space_group": "Fm-3m", "share_of_atoms": 0.5, "formation_energy_eV_per_atom": -3.613, "structure_is_from": "the Materials Project"}, {"formula": "Sc2O3", "space_group": "Ia-3", "share_of_atoms": 0.417, "formation_energy_eV_per_atom": -3.946, "structure_is_from": "the Materials Project"}, {"formula": "O2", "share_of_atoms": 0.083}], "energy_above_that_mixture_meV_per_atom": 57}, "notes_on_the_results": {"notes": ["Through its 8 O, Sc shares edges with 6 Sc and 6 Pu. Through its 8 O, Pu shares edges with 6 Sc and 6 Pu.", "The relaxed crystal is itself among the listed phases, one from OQMD.", "Occupations of the f shells' natural orbitals, out of 1 for each spin, with U = 1 eV on Pu: Pu, majority 0.99 × 3, 0.47, 0.20, 0.19 × 2 and minority 0.24, 0.14, 0.12 × 2, 0.05 × 2, 0.04. These 5f orbitals are found without spin–orbit coupling, which would mix them, so the real states are combinations of them.", "The electrons with a U may settle in several states, and this is the lowest that a search found in this cell.", "The band gap is indirect, from Γ to the zone-boundary point k = (0.5, 0, 0.5). Both edges of the gap belong to the majority spin. The least direct gap within one spin lies at the zone-boundary point k = (0.5, 0, 0.5). Here k is in the reciprocal axes of the conventional cell."]}, "run_times": {"relaxation_and_ground_state": ["The learned potential PET-OMat, first guess at the structure, which DFT may not use (6 atoms): 7 s on 4 vCPUs (Intel Xeon).", "r²SCAN+U single point, 17 runs: from 7 s (6 atoms, 108 k-points, light settings) to 58 s (12 atoms, 392 k-points, spin-polarised) on 4 vCPUs (Intel Xeon), summing to 8.0 min.", "r²SCAN+U single point (24 atoms, 196 k-points, spin-polarised): 43 s on 16 vCPUs (Intel Xeon).", "r²SCAN+U search for the lowest filling of the orbitals, 2 runs (6 atoms, 32 k-points, spin-polarised, light settings): 11 s each on 4 vCPUs (Intel Xeon).", "r²SCAN+U relaxation (6 atoms, 196 k-points, spin-polarised, 7 steps): 93 s on 4 vCPUs (Intel Xeon).", "r²SCAN+U single point with band energies, 3 runs (6 atoms, spin-polarised): from 19 s (108 k-points, bands at 14 k-points) to 48 s (784 k-points, bands at 99 k-points) on 4 vCPUs (Intel Xeon), summing to 1.8 min.", "r²SCAN+U+SOC single point with band energies (6 atoms, 108 k-points, bands at 14 k-points): 74 s on 4 vCPUs (Intel Xeon).", "r²SCAN+U+SOC single point with band energies (6 atoms, 108 k-points, with a search for the band edges over many further k-points): 25 s on 16 vCPUs (Intel Xeon).", "Together these used 70 vCPU-minutes."]}}